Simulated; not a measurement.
{"formula": "CsAuF4", "space_group": "Immm", "property": "spin–orbit splittings at the band edges", "method": {"name": "r²SCAN with spin–orbit coupling", "program": "dft", "known_error": "In our tests on 11 semiconductors with no atom heavier than tellurium, r²SCAN's split-off energies were typically 5% under the measured ones (in Carrier and Wei, arXiv:cond-mat/0403409), while its gaps are usually too narrow, and its spin splittings have had only one test against measurement (Sakano et al., arXiv:1205.3005)."}, "notes": ["The bands, and so the gap, were made self-consistent with spin–orbit coupling, with no atom moved.", "The crystal has an inversion, which with time reversal keeps every level twofold, so no band's spins are split.", "Coordinates of k are in the reciprocal axes of the conventional cell.", "The remaining notes are on the crystal's structure and ground state.", "In our tests on compounds of Rh, Ir, Pd, Pt or Au with oxygen or a halogen, the gap in r²SCAN was typically 30 to 50% narrower than HSE06's, which may itself be too wide.", "With spin–orbit coupling a gap in r²SCAN is usually too narrow, so it needn't be nearer the real one than the gap without."], "values": {"r²SCAN_gap_without_the_coupling_eV": 2.93, "r²SCAN_gap_with_the_coupling_eV": 2.78, "valence_top_at": "zone-boundary point k = (0.5, 0.5, 0.5)", "conduction_bottom_at": "near k = (0.56, 0, 0.08)", "valence_spin_splitting_meV": 0, "valence_spin_splitting_coefficient_α_eV_Å": 0, "conduction_spin_splitting_meV": 0, "conduction_spin_splitting_coefficient_α_eV_Å": 0}, "structure": {"cell": {"a": 5.384, "b": 6.64, "c": 12.676}, "sites": [["Cs", "4i", 0, 0, 0.2162], ["Au", "2b", 0, 0.5, 0.5], ["Au", "2d", 0.5, 0, 0.5], ["F", "4g", 0, 0.2095, 0], ["F", "4j", 0.5, 0, 0.3472], ["F", "8l", 0, 0.2983, 0.3899]], "relaxed_in": "r²SCAN", "starting_structure": "a calculated one from the Materials Project"}, "ground_state": {"method": "r²SCAN", "program": "dft", "energy_above_hull_meV_per_atom": 0, "magnetic_order": "none"}, "notes_on_the_results": {"notes": ["Without the coupling, the valence edge at the zone-boundary point k = (0.5, 0.5, 0.5) has three levels within 257 meV. With it, the second pair of levels there lies 173 meV lower than the first, and the third 405 meV lower. The closest fit to one threefold level has a split-off energy of 268 meV. That doesn't count as a value, since without the coupling another level lies only 114 meV beyond them, and may be among those pairs.", "Without the coupling, the conduction edge isn't a threefold level that lies clear of the other bands, so it gets no split-off energy."]}, "run_times": {"this_property": ["r²SCAN+SOC single point with band energies (12 atoms, 48 k-points, with a search for the band edges over many further k-points): 15 s on 16 vCPUs (AMD EPYC)."]}}